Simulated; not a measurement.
{"formula": "Y4ScMg5", "space_group": "P4/mmm", "property": "plasma frequency and Fermi velocity", "method": {"name": "r²SCAN", "program": "The DFT code and BoltzTraP2 26.3.1", "known_error": "In our tests on 28 metals, its plasma frequencies missed the measured ones by 13% in the median and were mostly too high, most of all in the magnets Fe and FeSn, at 1.7 and 2.6 times the measured."}, "notes": ["BoltzTraP2 interpolated the bands from 1950 irreducible k-points. The sums over the Fermi surface are at 300 K, without spin–orbit coupling. The plasma frequency is Drude's, unscreened. All electrons are taken to have one mean free path λ, which isn't calculated. Correlations that make electrons heavier are left out.", "These are the figures of the magnetic order that is given, and can change much with that order."], "caution": "The crystal's structure or ground state is in some doubt; see the notes after the results.", "structure": {"cell": {"a": 3.759, "c": 19.01}, "sites": [["Y", "2g", 0, 0, 0.1927], ["Y", "2g", 0, 0, 0.3972], ["Sc", "1a", 0, 0, 0], ["Mg", "1d", 0.5, 0.5, 0.5], ["Mg", "2h", 0.5, 0.5, 0.089], ["Mg", "2h", 0.5, 0.5, 0.2951]], "relaxed_in": "r²SCAN", "starting_structure": "a calculated one from the Alexandria database"}, "values": {"plasma_frequency_eV": 3.11, "rms_fermi_velocity_1e5_m_per_s": 3.27, "resistivity_times_mean_free_path_1e-16_ohm_m2": 18.9, "lowest_plasma_frequency_eV": 2.83, "highest_plasma_frequency_eV": 3.24, "resistivity_times_mean_free_path_along_best_axis_1e-16_ohm_m2": 17.0, "resistivity_times_mean_free_path_along_worst_axis_1e-16_ohm_m2": 24.6}, "ground_state": {"method": "r²SCAN", "program": "dft", "energy_above_hull_meV_per_atom": 6, "magnetic_order": "antiferromagnetic", "kind_of_order_is_decided_in_this_method": false}, "notes_on_the_results": {"notes": ["The plasma frequency is 3.24 eV in the ab plane and 2.83 along c, with a root mean square of 3.11. On their own k-mesh, these sums have 0.93 states per eV and atom at the Fermi level.", "The resistivity times λ is 17.0 × 10⁻¹⁶ Ω m² in the ab plane and 24.6 along c, with a harmonic mean of 18.9.", "The remaining notes are on the crystal's structure and ground state.", "The magnetic order is undecided, since the lowest states are too close to rank with confidence. DFT often gives a metal weak moments that the real one lacks, so this one's may not be real."]}, "run_times": {"this_property": ["r²SCAN single point with band energies, 15 runs (20 atoms, 200 k-points, spin-polarised): from 43 s (bands at 28 k-points) to 3.9 min (bands at 488 k-points) on 16 vCPUs, summing to 27 min.", "BoltzTraP2, band interpolation and Boltzmann transport, 6 runs (20 atoms, 40 bands): from 4 s (28 irreducible k-points) to 37 s (1,950 irreducible k-points) on 4 vCPUs (AMD EPYC), summing to 67 s.", "Together these used 7.3 vCPU-hours."]}}